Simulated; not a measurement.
{"formula": "CaMnBi2", "space_group": "P4/nmm", "property": "core-level shift in X-ray photoemission", "of": {"line": "Mn 2p", "reference": "ferromagnetic MnP, in space group 62"}, "method": {"name": "r²SCAN without spin–orbit coupling, with a core electron lifted to the Fermi level on one atom in a supercell of 64 atoms, and the valence electrons relaxed (ΔSCF). Our own script subtracts the reference crystal's result", "program": "VASP 6.6.1", "known_error": "Our only tests on magnets were ten lines of Fe, Co, Ni, NiO, Co₃Sn₂S₂, CuBi₂O₄ and VN (to which r²SCAN gives moments), of which divalent Cu's lay 1.5 eV below the measured one, and the others from 0.7 below to 0.4 above, while in ionic oxides without moments most lines were about 1 eV too high."}, "notes": ["A positive shift is a higher binding energy than the reference's. The initial-state part is from the level's depth in the ground state, and the screening part is positive where the hole is screened less well than in the reference. Satellites, vibrations and surfaces are left out.", "The level's depth is from the crystal's own cell, and the screening part from two runs of the supercell with the same settings, with the hole and without. There the hole's atom is a species of its own, and the others may have softer PAW files.", "The reference was calculated at its measured structure.", "The remaining notes are on the crystal's structure and ground state.", "r²SCAN+rVV10 can give a metal moments that are too large, or that the real one lacks, and can choose the wrong order."], "caution": "Some of these results are doubtful; see the notes after them.", "values": {"binding_energy_from_the_fermi_level_eV": 639.22, "binding_energy_shift_eV": 0.52, "initial_state_part_eV": 0.16, "screening_part_eV": 0.35, "counted_from": "the Fermi level", "reference_counted_from": "the Fermi level"}, "structure": {"origin_choice": 2, "cell": {"a": 4.472, "c": 11.052}, "sites": [["Ca", "2c", 0.25, 0.25, 0.2696], ["Mn", "2a", 0.75, 0.25, 0], ["Bi", "2b", 0.75, 0.25, 0.5], ["Bi", "2c", 0.25, 0.25, 0.8404]], "relaxed_in": "r²SCAN+rVV10", "starting_structure": "a measured one from the Crystallography Open Database"}, "ground_state": {"method": "r²SCAN+rVV10", "program": "our DFT code", "energy_above_hull_meV_per_atom": 0, "magnetic_order": "antiferromagnetic"}, "notes_on_the_results": {"notes": ["The spins were started in the crystal's antiferromagnetic order. The calculated moment on Mn, if it is real, would split the line into a multiplet. That is left out, since the level is averaged over both spins, so a spectrum's tallest peak may lie elsewhere. The hole changes its atom's valence moment from 4.2 to 3.1 μB. A real line then has satellites, and this is the energy of its best screened part.", "In the reference, the hole changes its atom's moment from 1.9 to 0.3 μB, which is part of the screening there.", "The remaining notes are on the crystal's structure and ground state.", "Spin–orbit coupling takes the ground state's density of states at the Fermi level from 0.23 to 0.31 per eV per atom."]}, "run_times": {"this_property": ["VASP, r²SCAN ground state with its core levels, 2 runs (8 atoms, spin-polarised): 4.5 min (896 k-points) and 4.8 min (384 k-points) on 16 vCPUs (Intel Xeon).", "VASP, r²SCAN ΔSCF core-level binding energy from a ground state and a core-hole run, 2 runs (spin-polarised): 39 min (32 atoms, 4×4×4 k-mesh) and 48 min (64 atoms, 16 k-points) on 16 vCPUs.", "Together these used 26 vCPU-hours.", "Its runs, timed or not, include those on its reference."]}}